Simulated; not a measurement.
{"formula": "FeSeS", "space_group": "P2_13", "property": "Mössbauer parameters", "of": {"nucleus": "57Fe"}, "method": {"name": "r²SCAN", "program": "dft", "known_error": "In our tests its isomer shifts missed 37 measured ones by 0.07 mm/s on average, and its splittings were typically a quarter off, but far more in FeSi, FeP and FeSe and where d orbitals are nearly degenerate."}, "notes": ["The parameters are for atoms at rest. Velocities are for the γ ray of 14.41 keV. The splitting has the sign of eQVzz, for the excited level's tabulated quadrupole moment Q of +160 mb (Stone, IAEA, INDC(NDS)-0833, 2021).", "The isomer shift is against α-iron, at room temperature, from the density at the nucleus by a straight line that is fitted to the measured shifts of 37 sites."], "structure": {"cell": {"a": 5.589}, "sites": [["Fe", "4a", 0.2589, 0.2589, 0.2589], ["Se", "4a", 0.629, 0.629, 0.629], ["S", "4a", 0.8677, 0.8677, 0.8677]], "relaxed_in": "r²SCAN", "starting_structure": "a calculated one from the Open Quantum Materials Database"}, "values": {"sites": {"Fe": {"isomer_shift_mm_per_s": 0.37, "quadrupole_splitting_mm_per_s": -0.62, "Vzz_1e21_V_per_m2": -3.75, "asymmetry": 0, "Vzz_axis": "along ⟨111⟩"}}}, "ground_state": {"method": "r²SCAN", "program": "dft", "energy_above_hull_meV_per_atom": 52, "magnetic_order": "none"}, "notes_on_the_results": {"notes": ["By Löwdin's projections, Fe's d orbitals hold 7.00 electrons, and dxy + dx²−y² − (dxz + dyz)/2 − dz² is −0.18, with z along the axis of Vzz. These counts move charge from anions to cations, so they compare only between sites with like neighbours, and to about 0.03 electron. A positive imbalance makes Vzz more positive, but uneven p orbitals, which aren't counted, often outweigh it.", "The remaining notes are on the crystal's structure and ground state.", "Another structure of this formula, one from Alexandria in space group P2_1/c, lies 25 meV per atom below the crystal.", "At its size, the gap in r²SCAN is typically 20 to 40% too narrow, by our tests, and can be under half the real one."]}, "run_times": {"this_property": ["r²SCAN single point with electric field gradients (12 atoms, 250 k-points): 17 s on 4 vCPUs (Intel Xeon).", "r²SCAN single point (12 atoms, 250 k-points): 21 s on 4 vCPUs (Intel Xeon).", "Together these used 2.5 vCPU-minutes."]}}